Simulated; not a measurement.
{"property": "adsorption energy beyond DFT", "adsorbate": "NH3", "adsorbate_name": "ammonia", "adsorbate_formula": "H3N", "surface": "bare bixbyite Y₂O₃(111)", "series": ["Adsorption of the hydrides of C, N, O and F on bare bixbyite Y₂O₃(111), changing the element", "Adsorption of the hydrides of group 15 on bare bixbyite Y₂O₃(111), changing the element", "Adsorption of NHx on bare bixbyite Y₂O₃(111), changing the number of H", "Adsorption of NH3 on bare oxides, changing the oxide", "Adsorption of NH3 on bixbyite Y₂O₃(111), changing how the surface is ended"], "definition": "The energy of the slab with one adsorbate, less those of the relaxed clean slab and the free adsorbate, so that a negative one means binding. It has no zero-point, thermal or spin–orbit term.", "slab": "The slab was cut from the bulk crystal, with 3 trilayers, of which the lowest is held. Its back is bare and relaxed. Its cell has 72 O and 48 Y, and one adsorbate on one side, which is 0.52 per nm².", "structures": "A value beyond DFT is from single points on r²SCAN+rVV10's lattice and structures, and not at its own minimum. The structure with the adsorbate is the lowest found in which it stays whole, from poses that learned potentials proposed. Its N is bonded to 1 Y of the surface. It donates 1 hydrogen bond.", "methods": {"RPA": "Exact exchange and the RPA's correlation on PBEsol's orbitals, with PAW, cutoffs of 570 eV for the orbitals and 200 eV for the response, and the DFT code's own corrections for that cutoff and for the mesh. It takes the whole slab, without spin, in a cell 22 Å high, with the Γ point, and the free adsorbate in a box. rSE adds renormalised single excitations.", "the functionals": "Plane-wave PAW DFT, with a dipole correction and Gaussian smearing of 0.01 eV, extrapolated to none. r²SCAN+rVV10 relaxed the slabs at a cutoff of 570 eV with the Γ point. rev-vdW-DF2, RPBE-D3, HSE06-D3 and ωB97M-V are self-consistent single points on those structures, at 510 eV (570 for ωB97M-V). D3 is the dftd3 library's, with zero damping for RPBE and Becke–Johnson damping for HSE06. The free adsorbate is in a box, at Γ. The DFT code's cutoffs are the middle of a smooth edge, and its single points have its search for lower electronic states. The slab's runs have no spin, and that with the adsorbate was tested for a magnetic state."}, "known_errors": {"beyond DFT": "This sort of face and adsorbate is unchecked against measurements. Against 13 measured energies of small molecules on bare TiO₂, RPA+rSE erred by 0.23 eV (29%) on average, nearly all by binding too strongly, which missed our marks; RPA erred by 0.06 eV (8%) on average, which met our marks; r²SCAN+rVV10 erred by 0.14 eV (18%) in the same cases. rSE can overshoot in bonds to a metal with an empty d shell. In 76 adsorptions on covalent faces, mostly weak ones (with a median of 0.4 eV), correcting a cluster to CCSD(T) moved RPA+rSE by 0.03 eV (6%) on average, and the RPA alone lay 0.09 eV (17%) from the result. In tests of convergence alone, a finer mesh or a higher response cutoff moved the RPA by 0.01 eV (1%) on average.", "the functionals": "Against 25 measured energies of small molecules on bare MgO, TiO₂ and ZnO, r²SCAN+rVV10 passed our check. It missed them by 0.12 eV on average (20% of their mean), always binding too strongly, and changes between like cases by 0.08 eV (23%). The other methods' errors in the energies were 9% in rev-vdW-DF2, 17% in RPBE-D3, 24% in HSE06-D3 and 19% in ωB97M-V. In 76 adsorptions of molecules on silicon and, less often, its oxide and nitride, mostly weak ones, the mean differences from our values corrected to CCSD(T) were 8% (0.05 eV) for r²SCAN+rVV10, 10% for rev-vdW-DF2, 12% for ωB97M-V, 15% for RPBE-D3 and 17% for HSE06-D3. In 70 random cases, two searches that were at least as thorough as this one differed by over 0.05 eV in five (by up to 1.2 eV, or about 50%), and in a sixth only one of them found a minimum with the molecule whole. So a lower structure is missed in a few per cent or more. In 25 cases, 1.3 to 2 times the area moved the energy by 0.02 eV on average (1%), and 0.19 at most. In 27 cases on nine crystalline faces, a slab half as thick again moved it by 0.01 eV on average (1%) and 0.08 at most, but on rutile TiO₂(110) the thickness moved it by up to 0.3 eV (12%)."}, "adsorption_energy_eV": {"RPA+rSE": -0.96, "RPA": -0.9, "r²SCAN+rVV10": -0.99, "rev-vdW-DF2": -0.91, "RPBE-D3": -0.84, "HSE06-D3": -0.99, "ωB97M-V": -1.0}, "agreement": "All the methods agree on the sign.", "parts_of_RPA+rSE_eV": {"without_correlation": -0.59, "RPA_correlation": -0.31, "single_excitations": -0.06}, "structure": {"about": "In Å, from the slab's nearest atom, with z along the outward normal.", "cell_ang": [[14.966, 0.0, 0.0], [-7.483, 12.961, 0.0], [0.0, 0.0, 25.0]], "adsorbate": ["N 1.76 1.56 1.58", "H 2.47 1.03 2.07", "H 1.57 2.38 2.14", "H 0.91 0.98 1.56"], "nearest_atoms_of_the_slab": ["O 0.00 0.00 0.00", "Y 1.90 0.84 -0.87", "O 3.85 -0.13 -0.34", "O 0.36 2.19 -1.83", "Y -1.61 1.03 -1.07", "O 3.43 2.32 -1.68", "Y 0.02 -2.06 -0.79", "O -2.01 3.12 -0.46", "Y 5.42 1.28 -0.84", "O 1.71 -1.02 -2.08"]}, "run_times": ["the RPA on PBEsol's orbitals, in the DFT code, 2 runs (120 to 124 atoms): 113 to 118 s each on one H200.", "the RPA on PBEsol's orbitals, for the free adsorbate, in the DFT code (4 atoms): 13 s on one H100."]}